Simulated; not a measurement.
{"formula": "Ca2FeCrO5", "space_group": "Pnma", "property": "a calculation that gave no result", "of": {"calculation": "magnetocrystalline anisotropy", "settings": {"functional": "r2SCAN", "self-consistent": false}}, "method": {"name": "magnetocrystalline anisotropy, for the crystal as relaxed in r²SCAN+U (U = 2.5 eV on Fe and 1 eV on Cr)", "program": "dft"}, "notes": ["The remaining notes are on the crystal's structure and ground state.", "In our tests on oxides, the gap in r²SCAN with a U missed measured ones by 0.5 eV on average, and was about as often too wide as too narrow.", "r²SCAN+U can choose the wrong magnetic order, or give one to a crystal that really has none."], "structure": {"cell": {"a": 5.4, "b": 14.52, "c": 5.593}, "sites": [["Ca", "8d", 0.02, 0.106, 0.4758], ["Fe", "4c", 0.0554, 0.25, 0.9329], ["Cr", "4a", 0, 0, 0], ["O", "4c", 0.4053, 0.25, 0.8761], ["O", "8d", 0.0237, 0.6377, 0.9283], ["O", "8d", 0.238, 0.517, 0.2618]], "relaxed_in": "r²SCAN+U (U = 2.5 eV on Fe and 1 eV on Cr)", "starting_structure": "a calculated one from the Materials Project"}, "ground_state": {"method": "r²SCAN+U", "program": "dft", "energy_above_hull_meV_per_atom": 10, "magnetic_order": "antiferromagnetic"}, "notes_on_the_results": {"notes": ["The anisotropy is not settled, since the spins' response to spin–orbit coupling comes out unstable. An unstable response may be the method's fault, or the calculated collinear order may be no minimum."]}, "run_times": {"this_calculation": ["r²SCAN single point with force-theorem magnetic anisotropy, stopped by an error, 3 runs (36 atoms, 30 k-points, spin-polarised): 1.7 to 4.0 min each on 16 vCPUs (AMD EPYC), summing to 7.6 min."]}}